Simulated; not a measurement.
{"formula": "VOF", "space_group": "Ama2", "property": "refractive index and optical absorption", "method": {"name": "r²SCAN+U by independent particles, moved to HSE06's gap, without excitons, local fields, phonons or spin–orbit coupling", "program": "dft", "known_error": "We have no test on magnets, and in our tests on 54 other crystals with direct gaps over 1.2 eV, it missed the refractive index measured below the gap by 3% on average."}, "notes": ["HSE06 can hold up moments and open a false gap in a compound that is really a metal, as many with one d electron or a mixed valence are.", "The onsets share the error of HSE06's gap. In our tests on seven magnetic oxides of Ti or V, HSE06's gap was 0.9 to 2.2 eV wider than the measured one.", "The remaining notes are on the crystal's structure and ground state.", "In our tests on oxides, the gap in r²SCAN with a U missed measured ones by 0.5 eV on average, and was about as often too wide as too narrow.", "r²SCAN+U can choose the wrong magnetic order, or give one to a crystal that really has none."], "caution": "Some of these results are doubtful; see the notes after them.", "structure": {"cell": {"a": 12.301, "b": 6.564, "c": 6.537}, "sites": [["V", "4a", 0, 0, 0], ["V", "4b", 0.25, 0.0073, 0.0604], ["V", "8c", 0.1244, 0.4687, 0.0302], ["O", "4a", 0, 0, 0.7125], ["O", "4b", 0.25, 0.4923, 0.8461], ["O", "8c", 0.1243, 0.1829, 0.0295], ["F", "4a", 0, 0, 0.3208], ["F", "4b", 0.25, 0.4757, 0.2415], ["F", "8c", 0.1255, 0.2905, 0.5286]], "relaxed_in": "r²SCAN+U (U = 1 eV on V)", "starting_structure": "a calculated one from the Alexandria database"}, "values": {"refractive_index_at_long_wavelengths": 2.07, "electronic_permittivity": 4.29, "refractive_index_at_589_nm": 2.39, "refractive_index_at_589_nm_by_polarisation": {"along a": 2.42, "along b": 2.42, "along c": 2.32}, "birefringence_at_long_wavelengths": 0.051, "birefringence_at_589_nm": 0.1, "abbe_number": null, "onset_of_direct_absorption_at_1_per_μm_eV": 2.15, "onset_above_band_gap_eV": 0.0, "onset_of_direct_absorption_at_10_per_μm_eV": 2.41, "direct_absorption_at_589_nm_per_μm": 0, "efficiency_of_an_ideal_solar_cell_0.5_μm_thick_by_direct_absorption_percent": 19.5}, "ground_state": {"method": "r²SCAN+U", "program": "dft", "energy_above_hull_meV_per_atom": 8, "magnetic_order": "ferromagnetic"}, "notes_on_the_results": {"notes": ["Every transition is moved up by 1.42 eV, which makes the least direct gap 2.15 eV, as in HSE06. That is also its band gap.", "The transition across r²SCAN+U's least direct gap, at Γ, is weak: its Kane energy 2|p|²/m is 0.17 eV, as a mean over polarisations (0.27 along a, 0.00 along b and 0.23 along c). That is summed over the 2 transitions within about 0.03 eV of the lowest. The first transition at that point whose mean Kane energy is 1 eV or more lies 2.81 eV higher.", "Up to 9 eV, the mean ε₂, smoothed by 0.1 eV, has peaks of 1.9 at 3.0 eV, 3.2 at 5.3 eV and 3.1 at 6.4 eV.", "The mean index doesn't rise from 656 nm to 486, where it is 2.24 and 2.18, so it has no Abbe number.", "Sunlight (AM1.5G) offers 11.4 mA/cm² above the band gap of 2.15 eV, of which a film 500 nm thick on a mirror, with no reflection at its front, absorbs 11.4. With only the radiative loss of a perfect absorber with that gap, a film's efficiency would be 19.5%. That is as uncertain as the absorption near the edge.", "The shift exceeds the gap that it corrects, so the strength of the absorption near the edge is uncertain. Where that absorption is strong, the index is uncertain too, even at long wavelengths. In a magnet one shift for all transitions is crude, and those within an ion's own shell, which colour many such crystals, are missing.", "The remaining notes are on the crystal's structure and ground state.", "The crystal lies 8 meV per atom above another structure of this formula, one from our own calculations in space group Pmn2_1."]}, "run_times": {"this_property": ["HSE06 single point with band energies (24 atoms, 36 k-points, bands at 4 k-points, spin-polarised): 97 s on 16 vCPUs (AMD EPYC).", "r²SCAN+U single point with independent-particle optics (24 atoms, 144 k-points, 214 bands, k·p interpolation between the k-points, spin-polarised): 91 s on 16 vCPUs (AMD EPYC).", "r²SCAN+U single point with independent-particle optics (24 atoms, 144 k-points, 1 k-point for the optics, 70 empty bands, spin-polarised): 1.7 min on 16 vCPUs (AMD EPYC).", "Together these used 78 vCPU-minutes."]}}